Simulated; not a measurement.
{"formula": "CeIrIn", "space_group": "P-62m", "property": "plasma frequency and Fermi velocity", "method": {"name": "r²SCAN", "program": "The DFT code and BoltzTraP2 26.3.1", "known_error": "In our tests on 28 metals, its plasma frequencies missed the measured ones by 13% in the median and were mostly too high, most of all in the magnets Fe and FeSn, at 1.7 and 2.6 times the measured."}, "notes": ["BoltzTraP2 interpolated the bands from 4752 irreducible k-points. The sums over the Fermi surface are at 300 K, without spin–orbit coupling. The plasma frequency is Drude's, unscreened. All electrons are taken to have one mean free path λ, which isn't calculated. Correlations that make electrons heavier are left out.", "These are the figures of the magnetic order that is given, and can change much with that order.", "Where Ce's 4f states lie at the Fermi level, their correlation can make the real velocity and plasma frequency far lower.", "The remaining notes are on the crystal's structure and ground state.", "r²SCAN leaves the 4f electron of trivalent Ce at the Fermi level, which can make an insulator a metal. A partly filled 4f shell has several states in r²SCAN, and a calculation can end in one that is up to 0.1 eV per atom above the lowest."], "caution": "The crystal's structure or ground state is in some doubt; see the notes after the results.", "values": {"plasma_frequency_eV": 1.86, "rms_fermi_velocity_1e5_m_per_s": 1.58, "resistivity_times_mean_free_path_1e-16_ohm_m2": 25.8, "lowest_plasma_frequency_eV": 1.58, "highest_plasma_frequency_eV": 2.32, "resistivity_times_mean_free_path_along_best_axis_1e-16_ohm_m2": 19.1, "resistivity_times_mean_free_path_along_worst_axis_1e-16_ohm_m2": 31.2}, "structure": {"cell": {"a": 7.535, "c": 4.002}, "sites": [["Ce", "3f", 0.4129, 0, 0], ["Ir", "1a", 0, 0, 0], ["Ir", "2d", "1/3", "2/3", 0.5], ["In", "3g", 0.7496, 0, 0.5]], "relaxed_in": "r²SCAN", "starting_structure": "a calculated one from the Materials Project"}, "ground_state": {"method": "r²SCAN", "program": "dft", "energy_above_hull_meV_per_atom": 0, "magnetic_order": "antiferromagnetic", "kind_of_order_is_decided_in_this_method": false}, "notes_on_the_results": {"notes": ["The plasma frequency is 1.58 eV in the ab plane and 2.32 along c, with a root mean square of 1.86. On their own k-mesh, these sums have 1.15 states per eV and atom at the Fermi level.", "The resistivity times λ is 31.2 × 10⁻¹⁶ Ω m² in the ab plane and 19.1 along c, with a harmonic mean of 25.8.", "The remaining notes are on the crystal's structure and ground state.", "The magnetic order is undecided, since the lowest states are too close to rank with confidence. DFT often gives a metal weak moments that the real one lacks, so this one's may not be real.", "Spin–orbit coupling takes the ground state's largest spin moment from 0.45 to 0.26 μB."]}, "run_times": {"this_property": ["r²SCAN single point with band energies, 28 runs (18 atoms, 288 k-points, spin-polarised): from 3.6 min (bands at 38 k-points) to 29 min (bands at 365 k-points) on 16 vCPUs, summing to 5.9 h.", "BoltzTraP2, band interpolation and Boltzmann transport, 5 runs (18 atoms, 34 bands): from 6 s (38 irreducible k-points) to 25 s (1,763 irreducible k-points) on 4 vCPUs, summing to 63 s.", "BoltzTraP2, band interpolation and Boltzmann transport (18 atoms, 34 bands, 4,752 irreducible k-points): 95 s on 32 vCPUs (Intel Xeon).", "Together these used 95 vCPU-hours."]}}